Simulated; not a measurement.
{"formula": "LaVON", "space_group": "P4/nmm", "property": "plasma frequency and Fermi velocity", "method": {"name": "r²SCAN", "program": "The DFT code and BoltzTraP2 26.3.1", "known_error": "In our tests on 28 metals, its plasma frequencies missed the measured ones by 13% in the median and were mostly too high, most of all in the magnets Fe and FeSn, at 1.7 and 2.6 times the measured."}, "notes": ["BoltzTraP2 interpolated the bands from 385 irreducible k-points. The sums over the Fermi surface are at 300 K, without spin–orbit coupling. The plasma frequency is Drude's, unscreened. All electrons are taken to have one mean free path λ, which isn't calculated. Correlations that make electrons heavier are left out."], "caution": "The crystal's structure or ground state is in some doubt; see the notes after the results.", "structure": {"origin_choice": 2, "cell": {"a": 3.916, "c": 8.622}, "sites": [["La", "2c", 0.25, 0.25, 0.3501], ["V", "2a", 0.75, 0.25, 0], ["O", "2b", 0.75, 0.25, 0.5], ["N", "2c", 0.25, 0.25, 1.0449]], "relaxed_in": "r²SCAN", "starting_structure": "a calculated one from the Open Quantum Materials Database"}, "values": {"plasma_frequency_eV": 3.27, "rms_fermi_velocity_1e5_m_per_s": 4.1, "resistivity_times_mean_free_path_1e-16_ohm_m2": 20.0, "lowest_plasma_frequency_eV": 0.88, "highest_plasma_frequency_eV": 3.96, "resistivity_times_mean_free_path_along_best_axis_1e-16_ohm_m2": 13.8, "resistivity_times_mean_free_path_along_worst_axis_1e-16_ohm_m2": 222}, "ground_state": {"method": "r²SCAN", "program": "dft", "energy_above_hull_meV_per_atom": 214, "magnetic_order": "none"}, "notes_on_the_results": {"notes": ["The plasma frequency is 3.96 eV in the ab plane and 0.88 along c, with a root mean square of 3.27. On their own k-mesh, these sums have 0.40 states per eV and atom at the Fermi level.", "The resistivity times λ is 13.8 × 10⁻¹⁶ Ω m² in the ab plane and 222 along c, with a harmonic mean of 20.0.", "The remaining notes are on the crystal's structure and ground state.", "The crystal's relaxation moved far from the starting structure."]}, "run_times": {"this_property": ["r²SCAN single point with band energies, 2 runs (8 atoms, 384 k-points): 12 s (bands at 72 k-points) and 13 s (bands at 164 k-points) on 4 vCPUs (AMD EPYC).", "r²SCAN single point with band energies, 3 runs (8 atoms, 384 k-points): from 8 s (bands at 385 k-points) to 9 s (bands at 320 k-points) on 16 vCPUs, summing to 26 s.", "BoltzTraP2, band interpolation and Boltzmann transport, 3 runs (8 atoms, 3 bands): from 3 s (164 irreducible k-points) to 4 s (385 irreducible k-points) on 4 vCPUs, summing to 11 s.", "Together these used 9.3 vCPU-minutes."]}}